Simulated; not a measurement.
{"formula": "Cd2ZnTe2Se", "space_group": "Cmc2_1", "property": "surface energy and band edges", "of": {"face": "(1 1 0)", "termination": "ZnSe, with CdTe at 0.14 Å beneath it as cut"}, "method": {"name": "r²SCAN+rVV10 on a slab, with HSE06 for the band edges that are marked so", "program": "dft", "known_error": "In our tests on ten faces, ionisation energies were on average 0.4 eV off in HSE06 and 0.8 in r²SCAN, and up to 1.1 and 1.7 too low (MgO), and seven faces' affinities 0.3 and 0.4 eV off on average, and up to 0.9 and 1.2; the surface energy is untested."}, "notes": ["The cut breaks 3.7 Cd–Te (2.82 Å) and 3.7 Zn–Se (2.45 Å) bonds per nm², for the two new faces together.", "The slab is bare and stoichiometric. A learned potential (PET-OMat) chose its cut and starting positions, from which r²SCAN+rVV10 relaxed it, with its middle held. A reconstruction may have been missed.", "The remaining notes are on the crystal's structure and ground state.", "The gap in r²SCAN+rVV10 is typically 20 to 30% too narrow, by our tests.", "With spin–orbit coupling a gap in r²SCAN+rVV10 is usually too narrow, so it needn't be nearer the real one than the gap without."], "values": {"surface_energy_J_per_m2": 0.39, "ionisation_energy_eV": 5.56, "electron_affinity_eV": 4.24, "ionisation_energy_hse06_eV": 5.8, "electron_affinity_hse06_eV": 4.05, "gap_at_face_eV": 1.32, "tensile_surface_stress_averaged_over_directions_N_per_m": 0.1, "outer_atoms_move_out_from_slab_middle_A": {"Zn": -0.6, "Se": 0.09}}, "structure": {"cell": {"a": 13.283, "b": 7.594, "c": 7.158}, "sites": [["Cd", "8b", 0.1564, 0.1779, 0], ["Zn", "4a", 0, 0.3558, 0.4768], ["Te", "8b", 0.1562, 0.1794, 0.6063], ["Se", "4a", 0, 0.3562, 0.1321]], "relaxed_in": "r²SCAN+rVV10", "starting_structure": "a calculated one from the Alexandria database", "slab": {"atoms": 36, "thickness_A": 19.8, "surface_cell": {"a": 7.16, "b": 7.65, "gamma": 90.0}}}, "ground_state": {"method": "r²SCAN+rVV10", "program": "dft", "energy_above_hull_meV_per_atom": 30, "magnetic_order": "none"}, "notes_on_the_results": {"notes": ["The values leave out spin–orbit coupling, which takes the crystal's gap from 1.32 to 1.12 eV, and can move both band edges."]}, "run_times": {"this_property": ["The learned potential PET-OMat, first guess at the structure, which DFT may not use (12 atoms): 7 s on 4 vCPUs (AMD EPYC).", "The learned potential PET-OMat, screening and relaxations of candidate slabs, 3 runs (at most 128 atoms): from 55 s (1 face) to 5.1 min (12 faces) on 16 vCPUs (AMD EPYC), summing to 7.0 min.", "r²SCAN+rVV10 relaxation in a fixed cell, 2 runs (cell with vacuum): 53 s (24 atoms, 9 k-points, 5 steps) and 3.0 min (36 atoms, 6 k-points, 4 steps) on 4 vCPUs.", "r²SCAN+rVV10 single point, 5 runs: from 16 s (12 atoms, 42 k-points) to 62 s (36 atoms, 6 k-points, cell with vacuum) on 4 vCPUs, summing to 2.5 min.", "r²SCAN+rVV10 relaxation in a fixed cell, 4 runs (cell with vacuum): from 24 s (24 atoms, 9 k-points, 4 steps) to 1.7 min (60 atoms, 6 k-points, 6 steps) on 16 vCPUs (AMD EPYC), summing to 3.3 min.", "r²SCAN+rVV10 single point, 4 runs (cell with vacuum): from 14 s (24 atoms, 9 k-points) to 47 s (60 atoms, 6 k-points) on 16 vCPUs (AMD EPYC), summing to 1.7 min.", "r²SCAN+rVV10 single point, 3 runs (cell with vacuum): from 27 s (24 atoms, 4 k-points) to 36 s (36 atoms, 2 k-points) on 4 vCPUs (AMD EPYC), summing to 93 s.", "r²SCAN+rVV10 single point with band energies, 3 runs (cell with vacuum): from 50 s (36 atoms, 9 k-points, bands at 16 k-points) to 2.4 min (60 atoms, 6 k-points, bands at 14 k-points) on 16 vCPUs (AMD EPYC), summing to 4.0 min.", "r²SCAN+rVV10 single point with band energies, 2 runs (12 atoms, bands at 1 k-point): 13 s (3×3×3 k-mesh) and 17 s (48 k-points) on 4 vCPUs (AMD EPYC).", "HSE06 single point (12 atoms, 48 k-points): 49 s on 16 vCPUs (Intel Xeon 6975P-C).", "HSE06 single point, 3 runs (cell with vacuum): from 43 s (24 atoms, 4 k-points) to 52 s (36 atoms, 2 k-points) on 16 vCPUs (AMD EPYC), summing to 2.4 min.", "Together these used 5.7 vCPU-hours.", "These runs were for 3 cuts of its faces together."]}}